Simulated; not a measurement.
{"material": "Mg₀.₁₂₅Cd₀.₁₂₅Zn₀.₇₅O/Mg₀.₃₁₂₅Zn₀.₆₈₇₅O on ZnO(0001)", "family": "junctions of wurtzite nitrides and oxides", "design": {"substrate": "ZnO", "face": "0001", "first": "Mg0.125Cd0.125Zn0.75O", "second": "Mg0.3125Zn0.6875O"}, "junction": "Mg₀.₁₂₅Cd₀.₁₂₅Zn₀.₇₅O/Mg₀.₃₁₂₅Zn₀.₆₈₇₅O on ZnO(0001)", "substrate": "ZnO", "face": "0001", "method": "VASP. Each layer is strained to the substrate's lattice and relaxed in r²SCAN+rVV10. Its band edges are HSE06's, plus the shift that spin–orbit coupling gives the valence edge in r²SCAN. A superlattice of the two, relaxed in r²SCAN, lines them up. An alloy's conduction edge is the centre of its lowest unfolded valley.", "check_against_measurements": {"summary": "Against ten measured wurtzite junctions, all with GaN or ZnO as one side, changes in the barrier for holes were worse than predicting none. That comes from ScAlN on GaN, which missed a second-hand value (Jin et al., 2020, as quoted by Lonergan et al., 2026) by 0.79 eV. Our DFT code gives the same barrier within 0.01, and the cause is unchecked. Scandium was left out of these rules after that was seen. The other nine missed by 0.07 on average, where their measured barriers average only 0.11 and none is over 0.25, so they miss the bar too. Of four barriers for electrons, two came out at about half the measured value, and one at over twice it. Larger barriers are unchecked, and the gaps weren't scored.", "properties": {"barrier for electrons": {"bar": "missed, with only four measured junctions against the six needed, which were 0.18 eV off on barriers that average 0.33", "least_change_taken_as_resolved": "0.35 eV"}, "barrier for holes": {"bar": "missed, with an error in a change of 0.25 eV, or 0.09 without one junction with scandium, where predicting no change has 0.17 and the bar is half of that", "least_change_taken_as_resolved": "0.35 eV"}}, "failed": {"barrier for holes, counting one junction with scandium, which was then left out of the family": "an error in a change of 0.25 eV, against a bar of 0.09 and 0.17 for predicting no change"}}, "limits": "The atoms are at rest and the interfaces abrupt. Each layer is taken as coherent and uniform, whether or not it could be grown so. This method's gaps are mostly too small, by up to about 0.3 eV in cubic III–V compounds, 0.5 in cubic II–VI ones and 0.9 in ZnO, so it can close a narrow gap that is really open. On this polar face the layers' polarisation gives them fields. The barriers are the steps at the interfaces, without those. An alloy's small cell can split its top valence bands without any strain, which lifts its valence edge. The small cell also mixes the valleys, so the conduction edge can lie 0.3 eV above the cell's lowest level, and is then uncertain by about 0.1. The line-up is the mean over two cuts of the alloy's cell, of which the first is shown.", "definition": "A barrier is the step in energy that a carrier meets in passing from the first layer into the second, as the mean of the superlattice's two interfaces. For electrons it is the second layer's conduction edge less the first's, and for holes the first layer's valence edge less the second's.", "barriers_eV": {"HSE06": {"electrons": 0.576, "holes": 0.183}, "HSE06 with spin–orbit coupling": {"electrons": 0.576, "holes": 0.173}}, "alignment_as_calculated": "of type I, with both carriers in the first layer, though its smaller barrier is near enough to zero for the method's error to change the type", "fields_along_0001_in_the_superlattices_layers_MV_per_cm": [-2.6, 3.4], "first_layer": {"material": "Mg0.125Cd0.125Zn0.75O", "cell": "one special quasirandom structure of 32 atoms", "unstrained_a_by_Vegards_law_A": 3.275, "mean_strain_in_plane_percent": -1.44, "strain_along_growth_axis_percent": 1.23, "mean_tensile_stress_in_plane_GPa": -3.1, "mean_bond_lengths_A": {"Cd–O": 2.152, "Mg–O": 1.953, "Zn–O": 1.97}, "band_gap_eV": {"HSE06": 2.405, "HSE06 with spin–orbit coupling": 2.399}, "HSE06_valleys_above_conduction_edge_eV": {"Γ": [0.0], "U": [4.63, 4.63, 4.66], "M": [5.13, 5.14, 5.14], "K": [6.29]}, "r2SCAN_splitting_of_top_two_valence_bands_by_strain_and_the_cells_low_symmetry_eV": 0.042, "structure_before_relaxing": {"cell_A": [[6.456, 0.0, 0.0], [-3.228, 5.591, 0.0], [0.0, 0.0, 10.67]], "symbols": ["Mg", "O", "Cd", "O", "Zn", "O", "Zn", "O", "Cd", "O", "Zn", "O", "Zn", "O", "Zn", "O", "Zn", "O", "Zn", "O", "Zn", "O", "Mg", "O", "Zn", "O", "Zn", "O", "Zn", "O", "Zn", "O"], "positions_A": [[0.0, 1.864, 1.334], [0.0, 1.864, 3.334], [1.614, 0.932, 4.001], [1.614, 0.932, 0.667], [0.0, 1.864, 6.669], [0.0, 1.864, 8.669], [1.614, 0.932, 9.336], [1.614, 0.932, 6.002], [-1.614, 4.659, 1.334], [-1.614, 4.659, 3.334], [0.0, 3.727, 4.001], [0.0, 3.727, 0.667], [-1.614, 4.659, 6.669], [-1.614, 4.659, 8.669], [0.0, 3.727, 9.336], [0.0, 3.727, 6.002], [3.228, 1.864, 1.334], [3.228, 1.864, 3.334], [4.842, 0.932, 4.001], [4.842, 0.932, 0.667], [3.228, 1.864, 6.669], [3.228, 1.864, 8.669], [4.842, 0.932, 9.336], [4.842, 0.932, 6.002], [1.614, 4.659, 1.334], [1.614, 4.659, 3.334], [3.228, 3.727, 4.001], [3.228, 3.727, 0.667], [1.614, 4.659, 6.669], [1.614, 4.659, 8.669], [3.228, 3.727, 9.336], [3.228, 3.727, 6.002]]}, "structure_after_relaxing": {"cell_A": [[6.456, 0.0, 0.0], [-3.228, 5.591, 0.0], [0.0, 0.0, 10.708]], "symbols": ["Mg", "O", "Cd", "O", "Zn", "O", "Zn", "O", "Cd", "O", "Zn", "O", "Zn", "O", "Zn", "O", "Zn", "O", "Zn", "O", "Zn", "O", "Mg", "O", "Zn", "O", "Zn", "O", "Zn", "O", "Zn", "O"], "positions_A": [[-0.0, 1.87, 1.276], [-0.099, 1.939, 3.228], [1.622, 1.02, 4.15], [1.61, 1.056, 0.565], [-0.043, 1.856, 6.766], [-0.035, 1.858, 8.723], [1.619, 0.946, 9.301], [1.61, 0.911, 6.304], [-1.616, 4.654, 1.367], [-1.612, 4.562, 3.523], [0.03, 3.705, 4.066], [0.118, 3.67, 0.575], [-1.617, 4.591, 6.74], [-1.614, 4.639, 8.721], [0.034, 3.731, 9.334], [0.008, 3.694, 6.045], [3.244, 1.864, 1.26], [3.341, 1.943, 3.228], [4.849, 0.952, 3.987], [4.86, 0.922, 0.639], [3.266, 1.857, 6.754], [3.263, 1.859, 8.71], [4.839, 0.921, 9.382], [4.841, 0.928, 5.978], [1.602, 4.671, 1.347], [1.611, 4.664, 3.347], [3.197, 3.714, 4.058], [3.096, 3.682, 0.563], [1.61, 4.66, 6.68], [1.611, 4.693, 8.644], [3.193, 3.728, 9.321], [3.213, 3.697, 6.04]]}}, "second_layer": {"material": "Mg0.3125Zn0.6875O", "cell": "one special quasirandom structure of 32 atoms", "unstrained_a_by_Vegards_law_A": 3.23, "mean_strain_in_plane_percent": -0.06, "strain_along_growth_axis_percent": -0.37, "mean_tensile_stress_in_plane_GPa": -0.8, "mean_bond_lengths_A": {"Mg–O": 1.957, "Zn–O": 1.971}, "band_gap_eV": {"HSE06": 3.164, "HSE06 with spin–orbit coupling": 3.149}, "HSE06_valleys_above_conduction_edge_eV": {"Γ": [0.0], "U": [4.5, 4.51, 4.5], "M": [5.15, 5.15, 5.14], "K": [6.12]}, "r2SCAN_splitting_of_top_two_valence_bands_by_strain_and_the_cells_low_symmetry_eV": 0.035, "structure_before_relaxing": {"cell_A": [[6.456, 0.0, 0.0], [-3.228, 5.591, 0.0], [0.0, 0.0, 10.422]], "symbols": ["Mg", "O", "Zn", "O", "Mg", "O", "Zn", "O", "Mg", "O", "Zn", "O", "Zn", "O", "Zn", "O", "Zn", "O", "Mg", "O", "Zn", "O", "Zn", "O", "Mg", "O", "Zn", "O", "Zn", "O", "Zn", "O"], "positions_A": [[0.0, 1.864, 1.303], [0.0, 1.864, 3.257], [1.614, 0.932, 3.908], [1.614, 0.932, 0.651], [0.0, 1.864, 6.514], [0.0, 1.864, 8.468], [1.614, 0.932, 9.119], [1.614, 0.932, 5.862], [-1.614, 4.659, 1.303], [-1.614, 4.659, 3.257], [0.0, 3.727, 3.908], [0.0, 3.727, 0.651], [-1.614, 4.659, 6.514], [-1.614, 4.659, 8.468], [0.0, 3.727, 9.119], [0.0, 3.727, 5.862], [3.228, 1.864, 1.303], [3.228, 1.864, 3.257], [4.842, 0.932, 3.908], [4.842, 0.932, 0.651], [3.228, 1.864, 6.514], [3.228, 1.864, 8.468], [4.842, 0.932, 9.119], [4.842, 0.932, 5.862], [1.614, 4.659, 1.303], [1.614, 4.659, 3.257], [3.228, 3.727, 3.908], [3.228, 3.727, 0.651], [1.614, 4.659, 6.514], [1.614, 4.659, 8.468], [3.228, 3.727, 9.119], [3.228, 3.727, 5.862]]}, "structure_after_relaxing": {"cell_A": [[6.456, 0.0, 0.0], [-3.228, 5.591, 0.0], [0.0, 0.0, 10.38]], "symbols": ["Mg", "O", "Zn", "O", "Mg", "O", "Zn", "O", "Mg", "O", "Zn", "O", "Zn", "O", "Zn", "O", "Zn", "O", "Mg", "O", "Zn", "O", "Zn", "O", "Mg", "O", "Zn", "O", "Zn", "O", "Zn", "O"], "positions_A": [[0.002, 1.869, 1.269], [-0.02, 1.856, 3.24], [1.601, 0.934, 3.876], [1.604, 0.925, 0.671], [0.002, 1.864, 6.49], [0.004, 1.86, 8.451], [1.625, 0.934, 9.078], [1.604, 0.939, 5.857], [-1.61, 4.656, 1.268], [-1.619, 4.657, 3.238], [0.005, 3.725, 3.876], [-0.001, 3.725, 0.68], [-1.601, 4.663, 6.466], [-1.606, 4.657, 8.45], [0.005, 3.721, 9.088], [0.007, 3.716, 5.856], [3.219, 1.869, 1.277], [3.226, 1.861, 3.263], [4.833, 0.929, 3.879], [4.848, 0.927, 0.688], [3.237, 1.851, 6.463], [3.236, 1.859, 8.442], [4.845, 0.937, 9.094], [4.861, 0.941, 5.84], [1.609, 4.651, 1.264], [1.608, 4.673, 3.233], [3.211, 3.733, 3.877], [3.228, 3.739, 0.665], [1.608, 4.674, 6.477], [1.617, 4.662, 8.458], [3.234, 3.718, 9.068], [3.228, 3.73, 5.857]]}}, "superlattice_before_relaxing": {"cell_A": [[6.456, 0.0, 0.0], [-3.228, 5.591, 0.0], [0.0, 0.0, 31.632]], "symbols": ["Mg", "O", "Cd", "O", "Zn", "O", "Zn", "O", "Cd", "O", "Zn", "O", "Zn", "O", "Zn", "O", "Zn", "O", "Zn", "O", "Zn", "O", "Mg", "O", "Zn", "O", "Zn", "O", "Zn", "O", "Zn", "O", "Mg", "O", "Cd", "O", "Cd", "O", "Zn", "O", "Zn", "O", "Zn", "O", "Zn", "O", "Zn", "O", "Mg", "O", "Zn", "O", "Mg", "O", "Zn", "O", "Mg", "O", "Zn", "O", "Zn", "O", "Zn", "O", "Zn", "O", "Mg", "O", "Zn", "O", "Zn", "O", "Mg", "O", "Zn", "O", "Zn", "O", "Zn", "O", "Mg", "O", "Zn", "O", "Mg", "O", "Zn", "O", "Zn", "O", "Mg", "O", "Mg", "O", "Zn", "O"], "positions_A": [[-0.0, 1.87, 1.276], [-0.099, 1.939, 3.228], [1.622, 1.02, 4.15], [1.61, 1.056, 0.565], [-0.043, 1.856, 6.766], [-0.035, 1.858, 8.723], [1.619, 0.946, 9.301], [1.61, 0.911, 6.304], [-1.616, 4.654, 1.367], [-1.612, 4.562, 3.523], [0.03, 3.705, 4.066], [0.118, 3.67, 0.575], [-1.617, 4.591, 6.74], [-1.614, 4.639, 8.721], [0.034, 3.731, 9.334], [0.008, 3.694, 6.045], [3.244, 1.864, 1.26], [3.341, 1.943, 3.228], [4.849, 0.952, 3.987], [4.86, 0.922, 0.639], [3.266, 1.857, 6.754], [3.263, 1.859, 8.71], [4.839, 0.921, 9.382], [4.841, 0.928, 5.978], [1.602, 4.671, 1.347], [1.611, 4.664, 3.347], [3.197, 3.714, 4.058], [3.096, 3.682, 0.563], [1.61, 4.66, 6.68], [1.611, 4.693, 8.644], [3.193, 3.728, 9.321], [3.213, 3.697, 6.04], [-0.0, 1.87, 11.984], [-0.099, 1.939, 13.936], [1.622, 1.02, 14.858], [1.61, 1.056, 11.273], [-1.616, 4.654, 12.075], [-1.612, 4.562, 14.231], [0.03, 3.705, 14.774], [0.118, 3.67, 11.283], [3.244, 1.864, 11.968], [3.341, 1.943, 13.937], [4.849, 0.952, 14.696], [4.86, 0.922, 11.347], [1.602, 4.671, 12.055], [1.611, 4.664, 14.055], [3.197, 3.714, 14.767], [3.096, 3.682, 11.271], [0.002, 1.869, 17.331], [-0.02, 1.856, 19.302], [1.601, 0.934, 19.938], [1.604, 0.925, 16.734], [0.002, 1.864, 22.552], [0.004, 1.86, 24.513], [1.625, 0.934, 25.14], [1.604, 0.939, 21.919], [-1.61, 4.656, 17.33], [-1.619, 4.657, 19.3], [0.005, 3.725, 19.938], [-0.001, 3.725, 16.742], [-1.601, 4.663, 22.528], [-1.606, 4.657, 24.512], [0.005, 3.721, 25.15], [0.007, 3.716, 21.918], [3.219, 1.869, 17.339], [3.226, 1.861, 19.325], [4.833, 0.929, 19.941], [4.848, 0.927, 16.751], [3.237, 1.851, 22.525], [3.236, 1.859, 24.504], [4.845, 0.937, 25.156], [4.861, 0.941, 21.902], [1.609, 4.651, 17.327], [1.608, 4.673, 19.296], [3.211, 3.733, 19.939], [3.228, 3.739, 16.728], [1.608, 4.674, 22.539], [1.617, 4.662, 24.52], [3.234, 3.718, 25.13], [3.228, 3.73, 21.919], [0.002, 1.869, 27.711], [-0.02, 1.856, 29.682], [1.601, 0.934, 30.318], [1.604, 0.925, 27.113], [-1.61, 4.656, 27.71], [-1.619, 4.657, 29.68], [0.005, 3.725, 30.318], [-0.001, 3.725, 27.122], [3.219, 1.869, 27.719], [3.226, 1.861, 29.705], [4.833, 0.929, 30.321], [4.848, 0.927, 27.13], [1.609, 4.651, 27.706], [1.608, 4.673, 29.675], [3.211, 3.733, 30.319], [3.228, 3.739, 27.107]]}, "superlattice_after_relaxing": {"cell_A": [[6.456, 0.0, 0.0], [-3.228, 5.591, 0.0], [0.0, 0.0, 31.632]], "symbols": ["Mg", "O", "Cd", "O", "Zn", "O", "Zn", "O", "Cd", "O", "Zn", "O", "Zn", "O", "Zn", "O", "Zn", "O", "Zn", "O", "Zn", "O", "Mg", "O", "Zn", "O", "Zn", "O", "Zn", "O", "Zn", "O", "Mg", "O", "Cd", "O", "Cd", "O", "Zn", "O", "Zn", "O", "Zn", "O", "Zn", "O", "Zn", "O", "Mg", "O", "Zn", "O", "Mg", "O", "Zn", "O", "Mg", "O", "Zn", "O", "Zn", "O", "Zn", "O", "Zn", "O", "Mg", "O", "Zn", "O", "Zn", "O", "Mg", "O", "Zn", "O", "Zn", "O", "Zn", "O", "Mg", "O", "Zn", "O", "Mg", "O", "Zn", "O", "Zn", "O", "Mg", "O", "Mg", "O", "Zn", "O"], "positions_A": [[-0.013, 1.899, 1.297], [-0.109, 1.96, 3.246], [1.616, 1.05, 4.156], [1.603, 1.082, 0.641], [-0.045, 1.859, 6.771], [-0.042, 1.847, 8.731], [1.614, 0.94, 9.299], [1.609, 0.919, 6.315], [-1.618, 4.669, 1.399], [-1.615, 4.588, 3.559], [0.028, 3.726, 4.072], [0.112, 3.689, 0.606], [-1.619, 4.598, 6.732], [-1.617, 4.636, 8.721], [0.029, 3.724, 9.316], [0.006, 3.696, 6.056], [3.252, 1.883, 1.289], [3.344, 1.963, 3.258], [4.848, 0.965, 4.001], [4.862, 0.945, 0.659], [3.264, 1.861, 6.764], [3.263, 1.848, 8.723], [4.835, 0.902, 9.366], [4.838, 0.933, 5.996], [1.601, 4.692, 1.349], [1.609, 4.682, 3.361], [3.193, 3.735, 4.069], [3.1, 3.698, 0.6], [1.607, 4.663, 6.675], [1.609, 4.682, 8.643], [3.193, 3.721, 9.311], [3.211, 3.7, 6.054], [-0.004, 1.883, 11.948], [-0.104, 1.947, 13.9], [1.636, 1.038, 14.774], [1.607, 1.061, 11.276], [-1.616, 4.655, 12.056], [-1.607, 4.567, 14.221], [0.037, 3.705, 14.745], [0.119, 3.678, 11.269], [3.254, 1.864, 11.931], [3.367, 1.953, 13.903], [4.857, 0.955, 14.677], [4.868, 0.923, 11.326], [1.603, 4.677, 12.03], [1.615, 4.671, 14.036], [3.199, 3.713, 14.735], [3.097, 3.687, 11.263], [-0.023, 1.861, 17.391], [-0.048, 1.841, 19.339], [1.595, 0.905, 19.92], [1.6, 0.914, 16.932], [0.006, 1.851, 22.539], [0.01, 1.856, 24.49], [1.62, 0.927, 25.146], [1.602, 0.923, 21.898], [-1.612, 4.606, 17.329], [-1.622, 4.619, 19.291], [0.006, 3.716, 19.953], [0.011, 3.691, 16.721], [-1.604, 4.652, 22.53], [-1.609, 4.653, 24.503], [-0.002, 3.712, 25.148], [0.009, 3.705, 21.92], [3.257, 1.852, 17.385], [3.24, 1.842, 19.351], [4.824, 0.901, 19.982], [4.86, 0.916, 16.672], [3.228, 1.838, 22.529], [3.23, 1.854, 24.498], [4.849, 0.938, 25.14], [4.859, 0.922, 21.923], [1.603, 4.643, 17.314], [1.602, 4.667, 19.277], [3.202, 3.721, 19.946], [3.21, 3.707, 16.711], [1.609, 4.656, 22.562], [1.617, 4.652, 24.529], [3.239, 3.712, 25.139], [3.223, 3.718, 21.915], [0.004, 1.872, 27.709], [-0.029, 1.859, 29.664], [1.606, 0.964, 30.312], [1.603, 0.923, 27.111], [-1.605, 4.657, 27.724], [-1.615, 4.675, 29.687], [0.026, 3.734, 30.284], [-0.005, 3.725, 27.112], [3.23, 1.864, 27.711], [3.243, 1.862, 29.681], [4.835, 0.929, 30.323], [4.86, 0.93, 27.102], [1.609, 4.656, 27.677], [1.609, 4.698, 29.625], [3.196, 3.74, 30.276], [3.238, 3.741, 27.106]]}, "run_times": ["r²SCAN+rVV10 relaxation of a strained layer in VASP, 2 runs (32 atoms): 1,682 to 3,250 s each on 16 vCPUs (AMD EPYC).", "r²SCAN and HSE06 levels of a strained layer in VASP, 2 runs (32 atoms): 3,132 to 3,846 s each on 16 vCPUs (AMD EPYC, Intel Xeon).", "r²SCAN levels of a strained layer, without and with spin–orbit coupling, in VASP, 2 runs (32 atoms): 930 to 1,109 s each on 16 vCPUs (AMD EPYC, Intel Xeon).", "r²SCAN relaxation of the superlattice in VASP, 2 runs (96 atoms): 1,733 to 5,731 s each on 60 vCPUs (AMD EPYC, Intel Xeon)."]}